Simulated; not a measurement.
{"film": "amorphous In–Ga–Zn oxide (In:Ga:Zn = 3:1:2)", "defect": "an oxygen vacancy", "method": "Plane-wave PAW DFT in VASP 6.6.1, with the potentials In_d, Ga_d_GW, Zn, O and H, at 450 eV, in a periodic amorphous cell of about 72 metal atoms, made self-consistent at the one k-point (¼, ¼, ¼). Each run begins with a rough one in PBEsol, which in a charged cell gives a BRMIX warning, as it starts from neutral atoms. Every run is a single point at a structure that r²SCAN relaxed in our DFT code, in a cell that a learned potential had quenched. A defect's structure is a minimum from a search about one site. It needn't be the lowest there, nor its charge the stable one. The cell has one defect for about 100 O, and a uniform background cancels any charge. Its O are matched to the perfect film's by the least movement, which also names any vacant site, and a distance from the defect is from the nearest of that site and its H. r²SCAN and LAK are meta-GGAs, and HSE06 is a screened hybrid. A shift is a core electron's binding energy, as XPS sees it, less its element's mean in the perfect cell. An initial-state shift has no hole, and is that of the depth of r²SCAN's 1s level, for the metals too. A shift with the hole comes from the cost in total energy of taking an electron from one atom's O 1s, In 3d, Ga 2p or Zn 2p shell and out of the cell, while the valence electrons relax, without spin, and the atoms and the other core electrons are held. That cost less the 1s level's depth is set against its mean over eight O, or two atoms of that metal, drawn at random from the perfect cell, and the difference is added to the initial-state shift. A defect's cell is aligned with the perfect one on the levels of the half of the atoms that lie furthest from the defect. The atoms described are any hydroxyl's O, the nearest metal to any H on metal and, where electrons are trapped, the nearby metal or pair of metals whose spheres gain most s electrons in r²SCAN. Beside an H, those must also match the metals that hold the electrons in our DFT code. If that leaves no O or no metal, the most changed one is added, which is that within 4 Å whose 1s level the defect moves most, up or down. In, Ga and Zn count as bonded to O within 2.65, 2.35 and 2.5 Å, and to H within 2.45, 2.2 and 2.25, and H to O within 1.3.", "film's_making": "The film is modelled by 7 cubic, periodic and stoichiometric cells of 168 atoms, with no surface and no hydrogen of their own. A learned potential cooled each from a melt, at 10 K/ps from 1,900 to 700 K, at no pressure. 1 more of this film's cells was dropped for beginning to crystallise. r²SCAN relaxed the cells to zero pressure, though a cube keeps a shear stress of about 1 GPa, and aged them: it put a vacancy (neutral, and +2) or a proton at each O, or a hydride beside each metal atom, relaxed, undid that and relaxed again, and kept any form that was over 0.04 eV lower with no O–O or metal–metal bond. A wider search can still find lower ones. A sputtered or ALD film isn't made so, and its structure may differ.", "known_errors": "An initial-state shift can have the wrong sign beside a defect: in our first 450 or so defects, r²SCAN's hole added 0.4 to 1.0 eV at a hydroxyl, and took 0.3 to 1.0 eV from a metal with trapped electrons, 0.2 ± 0.1 from a hydride's metal and 0.1 ± 0.2 from an O beside a vacancy. Beside a charged defect that was alone, with no free carriers, the shifts would be roughly 0.2 eV higher for each positive charge and lower for each negative one, which can be 100% of them, and that isn't added. The few drawn atoms leave the zero of the shifts with a hole unsure by about 0.04 eV, or 8% of a shift of 0.5 eV. In five defects' cells, a cutoff of 600 eV or four k-points moved r²SCAN's shifts by at most 0.01 eV, or 2% of their mean size. Between gases, such shifts were within about 5% of those of PySCF with all electrons, though each metal had only two or three gases. No larger cell was tried, and no second code has repeated a film.", "lab_check": "Against hydroxyls' measured O 1s shifts in eight crystalline hydroxides and oxyhydroxides, r²SCAN's were 14% (0.16 eV) off on average, mostly too small, which passes our bar of 25%. LAK's and HSE06's were 12% off. In amorphous InGaZnO₄, ZnGa₂O₄ and ZnAl₂O₄, seven separations of O 1s from a metal's line, less the same in that metal's own oxide, were 92% (0.23 eV) off in r²SCAN, which misses that bar, though the sources themselves scatter by 0.1 to 0.3 eV. The shifts of metal–metal bonds in GaSe and InSe had the right sign and were 33% too small, but are too few for a test. No shift at a vacancy or a hydride was checked.", "series": "XPS shifts: oxygen vacancies in amorphous In–Ga–Zn oxide (In:Ga:Zn = 3:1:2)", "cell": {"name": "cell 1, site 101", "atoms_with_no_defect": "In36 Ga12 Zn24 O96", "side_Å": 12.97, "film's_density_g/cm³": 6.19}, "charge": "0", "metals_about_the_vacant_site_in_the_perfect_film": "In2Ga", "atoms_within_4_Å_of_the_defect_or_described_below,_by_their_numbers_in_this_cell,_xyz_in_Å": "the vacant site: 0.00 0.00 0.00; In 19: -1.19 -0.82 -0.83; In 11: -0.46 0.27 1.82; Ga 36: 1.62 1.57 -0.40; O 94: 1.37 1.33 1.39; O 122: 2.24 0.35 -1.59; O 112: -1.87 0.91 -1.85; O 152: -1.32 2.31 1.25; O 147: -0.20 -1.36 -2.80; O 151: 0.52 2.95 -1.05; In 8: -1.65 2.73 -0.80; O 137: -1.34 -2.97 -0.76; O 97: 0.55 -1.02 3.30; O 105: 1.48 -2.94 1.18; O 101: -3.33 -1.30 0.12; O 103: -2.44 0.03 2.66; In 12: 1.39 -0.17 -3.42; In 10: 0.47 3.12 2.38; Zn 62: -3.01 -1.72 1.94; O 156: -0.19 1.62 3.64; In 7: -0.36 -3.90 0.82", "about_this_form": ["In r²SCAN this form's highest filled level lies over the conduction edge or within 0.3 eV of it, so in a larger cell the band may take its electrons."], "atoms": [{"line": "O 1s of atom 101", "is": "the most changed O within 4 Å", "neighbours_(and_how_many_O_each_metal_has)": "Zn at 1.89 Å (4 O), Zn at 1.99 Å (5 O), In at 2.15 Å (5 O), In at 2.39 Å (4 O)", "from_the_defect_Å": 3.57, "in_the_perfect_film": "Zn at 1.90 Å (4 O), Zn at 2.03 Å (5 O), In at 2.19 Å (5 O), In at 2.29 Å (5 O)", "moved_from_there_Å": 0.09, "initial-state_shift_in_r²SCAN_eV": -0.33, "of_which_the_change_from_the_perfect_film_eV": -0.24, "shift_with_the_hole_eV": {"r²SCAN": -0.46, "LAK": -0.51, "HSE06": -0.52}}, {"line": "In 3d of atom 19", "is": "a metal with a share of the trapped electrons", "neighbours": "O at 2.12, 2.15, 2.27 and 2.39 Å; nearest metal In at 2.96 Å", "from_the_defect_Å": 1.67, "in_the_perfect_film": "O at 2.06, 2.06, 2.10, 2.19 and 2.29 Å; nearest metal In at 3.22 Å", "moved_from_there_Å": 0.45, "s_electrons_gained_in_r²SCAN": 0.12, "initial-state_shift_in_r²SCAN_eV": -0.01, "of_which_the_change_from_the_perfect_film_eV": 0.23, "shift_with_the_hole_eV": {"r²SCAN": -0.63, "LAK": -0.68, "HSE06": -0.71}}, {"line": "In 3d of atom 11", "is": "a metal with a share of the trapped electrons", "neighbours": "O at 2.16, 2.16, 2.21, 2.29 and 2.29 Å; nearest metal In at 2.96 Å", "from_the_defect_Å": 1.89, "in_the_perfect_film": "O at 2.10, 2.10, 2.17, 2.18, 2.20 and 2.25 Å; nearest metal In at 2.97 Å", "moved_from_there_Å": 0.26, "s_electrons_gained_in_r²SCAN": 0.07, "initial-state_shift_in_r²SCAN_eV": -0.2, "of_which_the_change_from_the_perfect_film_eV": 0.31, "shift_with_the_hole_eV": {"r²SCAN": -0.76, "LAK": -0.81, "HSE06": -0.86}}], "other_atoms_within_4_Å": {"columns": "the atom (and its neighbours), its distance from the defect in Å, its initial-state shift in r²SCAN, and the change in that from the perfect film, in eV", "rows": ["Ga 36 (4 O, was 5 O) 2.29 0.04 0.23", "O 94 (In2Ga, was In2GaZn) 2.36 -0.27 0.18", "O 122 (In2Ga, was In3Ga) 2.77 -0.02 0.13", "O 112 (In3) 2.78 -0.59 -0.15", "O 152 (In4) 2.94 -0.30 0.00", "O 147 (In3) 3.12 0.04 -0.20", "O 151 (In2GaZn) 3.17 0.12 0.15", "In 8 (6 O) 3.29 -0.35 -0.14", "O 137 (In3) 3.34 -0.31 -0.23", "O 97 (In2GaZn) 3.50 0.49 -0.12", "O 105 (InGa2) 3.50 0.54 -0.01", "O 103 (In3Zn) 3.60 -0.39 -0.21", "In 12 (5 O) 3.70 -0.06 -0.04", "In 10 (6 O) 3.96 -0.19 -0.09", "Zn 62 (4 O) 3.98 -0.17 -0.11", "O 156 (In2Zn2) 3.99 -0.75 -0.17", "In 7 (5 O) 4.00 0.12 0.01"]}, "initial-state_shifts_in_r²SCAN_of_the_cell's_95_O": {"mean_change_from_the_perfect_film_of_the_12_within_4_Å_eV": -0.07, "greatest_eV": {"here": 0.79, "at_the_same_sites_in_the_perfect_film": 0.81}, "number_over_+0.8_eV": {"here": 0, "at_the_same_sites_in_the_perfect_film": 1}}, "mean_seconds_for_one_hole_on_16_vCPUs,_with_the_last_two_starting_from_r²SCAN's_orbitals": {"the start in PBEsol": 245, "r²SCAN": 381, "LAK": 470, "HSE06": 2659}, "run_times": ["r²SCAN ground state, with core levels and field gradients, in VASP, 2 runs (167 to 168 atoms): 529 to 566 s each on 16 vCPUs (AMD EPYC, Intel Xeon).", "single points with a core hole in r²SCAN, then LAK, then HSE06, in VASP, 3 runs (167 atoms): 2,976 to 4,464 s each on 16 vCPUs (AMD EPYC, Intel Xeon).", "LAK ground state, with core levels and field gradients, in VASP (167 atoms): 1,017 s on 16 vCPUs (Intel Xeon).", "HSE06 ground state, with core levels and field gradients, in VASP (167 atoms): 3,115 s on 16 vCPUs (AMD EPYC)."]}